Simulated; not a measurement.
{"title": "Ligand swap with a co-reactant, on α-cristobalite SiO₂(101) with 4.9 single silanols per nm²: first TaCl₅ binds at O–H and loses Cl as HCl; and in this step BH₃ monomer swaps H for the grafted group's Cl", "sort": "ligand swap with a co-reactant", "process": "Steps of this sort occur in a co-reactant's half-cycle of atomic layer deposition. These molecules and this surface are one of many combinations that were calculated for comparison, and need not be a working process.", "equation": "O–TaCl₄* + BH₃ → O–TaHCl₃* + BH₂Cl", "notation": "A star marks what is bound to the surface. The atoms before a grafted atom count the surface's hydrogens that its ligands have taken, and it may be bonded to more. BH₃ arrives as a monomer. Such compounds can form dimers or chains, and the energies leave out what it takes to part those.", "surface": "α-cristobalite SiO₂(101) with 4.9 single silanols per nm², carrying the product of O–H* + TaCl₅ → O–TaCl₄* + HCl. Its Ta atom is bonded to one O and one OH of the face's own", "molecules": ["TaCl₅, tantalum pentachloride", "BH₃, borane"], "series": [{"series": "on α-cristobalite SiO₂(101) with 4.9 single silanols per nm²: first MCl₅ binds at O–H and loses Cl as HCl; and in this step BH₃ monomer swaps H for the grafted group's Cl", "what_changes": "the central atom M", "here": "Ta"}, {"series": "on α-cristobalite SiO₂(101) with 4.9 single silanols per nm²: first TaL₅ binds at O–H and loses L as HL; and in this step BH₃ monomer swaps H for the grafted group's L", "what_changes": "the ligand L", "here": "Cl"}, {"series": "on α-cristobalite SiO₂(101) with 4.9 single silanols per nm²: first TaCl₅ binds at O–H and loses Cl as HCl; and in this step a molecule swaps H for the grafted group's Cl", "what_changes": "the molecule", "here": "BH₃ monomer"}], "method": {"slab": "The slab was cut from the bulk crystal, with two sheets of tetrahedra. Its lowest layers are held at the bulk's places, and their cut bonds are capped with H. Its top was annealed with the learned potential PET-MAD-S 1.6, and r²SCAN+rVV10 then chose among several forms. The cell has r²SCAN+rVV10's own lattice constants. For this record DFT relaxed all but the 40 held atoms of the slab's 116 (TaSi₃₂H₁₅O₆₄Cl₄), in a periodic cell of 12.86 by 12.86 Å at 99° (1.63 nm²) that is 27.5 Å high.", "dft": "Plane-wave PAW DFT in our DFT code, with a cutoff of 540 eV (around which the plane waves fade out), the Γ point alone, Gaussian smearing of 0.01 eV and a dipole correction. Each gas is one molecule in a box, at the same cutoff. Structures were converged on r²SCAN+rVV10's own forces, to 0.03 eV/Å unless a doubt says otherwise, by our optimiser, in which a learned potential only chooses the next point. Each energy is then a single point with a search for lower electronic states, magnetic ones included. The values in HSE06-D3(BJ), rev-vdW-DF2, RPBE and ωB97M-V are such single points on r²SCAN+rVV10's structures, and not those methods' own minima or saddles. RPBE has no dispersion term, so can put a state that dispersion binds, as it does a large adsorbed molecule, far too high.", "search": "Paths were searched with the potential PET-MAD (PET-MAD-S 1.6, learned from r²SCAN without spin), with D3(BJ) added. From 4 choices of reacting atoms it relaxed 224 poses with the bonds half made, tried to climb from 34 of them to saddles, and drove the bonds from 20 other starts, and found 10 paths, repeats included. A second learned potential made 170 further searches for saddles and relaxed 200 poses of the adsorbed gas. 7 of the lowest paths were then tried in DFT. The record gives one that runs downhill from the gas if there is one, and otherwise the lowest, preferring those without side reactions. Each saddle has a negative curvature in DFT, and was followed down on both sides. A lower path, or another reaction altogether, may exist. Any barrier between the gas and the path's start wasn't searched for in DFT.", "zero_point_terms": "They are harmonic, from the vibrations of 12 atoms at and around the reacting bonds, with all the others held. Each is for r²SCAN+rVV10's own states, and needn't suit a method whose value is between others. ", "warnings": "The optimiser's points go through the program's interface for dynamics, which can warn of a trajectory's energy whenever the search jumps to an unrelated structure. A real change of electronic state at a given structure shows against its single point, and is then listed as a doubt."}, "known_errors": ["This sort of step hasn't been checked against measurements. Where 17 of our saddles' energies from the gas were set against experiments, mostly for small molecules on silicon and metals, r²SCAN+rVV10 was off by 0.38 eV on average (70% of their mean size), and too low in 16. On the same structures the error was 0.30 eV (55%) in rev-vdW-DF2, 0.28 eV (51%) in RPBE.", "In 97 random steps of this kind, searched with one potential, a second search with twice the tries found a path more than 0.1 eV lower, or one with no barrier, in 16, where barriers averaged 0.9 eV. Three slower ones hadn't ended, and neither search can find a mechanism that wasn't among its routes.", "On our structures, mostly of non-metals, VASP's single points repeated 133 of r²SCAN+rVV10's barriers to 0.008 eV on average (1% of their mean size), and 159 reaction energies to 0.012 eV (1%). A finer k-mesh moved such values by under 0.01 eV on average (under 1%), and by 0.17 eV at most.", "Energies are electronic ones, extrapolated to no smearing, with no zero-point, thermal or entropy terms and no spin–orbit coupling. They hold for this slab and coverage, and the slab's size wasn't varied for this case."], "doubts": ["Some of these results are doubtful; see the notes after them."], "reacting_bonds": {"site_and_mechanism": "through a ring of four atoms", "bonds_to_form": ["Ta112–H118", "B117–Cl114"], "bonds_to_break": ["H118–B117"], "bonds_free_to_break_or_stay": ["Ta112–Cl114"]}, "outcome": "One saddle was found on the path. The path's largest rise is from the adsorbed complex to the products apart.", "values": [{"quantity": "barrier"}, {"quantity": "saddle's energy from the gas"}, {"quantity": "reverse barrier"}, {"quantity": "largest rise", "definition": "Each method's own largest rise from one state to a later one, between the reactants and the products, among the states that it calculated. In r²SCAN+rVV10 it's from the adsorbed complex to the products apart.", "eV": {"r²SCAN+rVV10": 1.44, "HSE06-D3(BJ)": 1.3, "rev-vdW-DF2": 1.32, "RPBE": 0.77, "ωB97M-V": 1.27}, "agreement": "The slab's 4 methods with dispersion span 0.17 eV, or 12% of r²SCAN+rVV10's value.", "zero_point_term_to_add_eV": {"r²SCAN+rVV10": -0.14}}, {"quantity": "adsorption energy", "definition": "The energy of the adsorbed complex less that of the reactants apart. It's negative where the gas binds, before it reacts. Only places near the reacting sites were searched.", "eV": {"r²SCAN+rVV10": -0.87, "HSE06-D3(BJ)": -0.93, "rev-vdW-DF2": -0.84, "RPBE": -0.45, "ωB97M-V": -0.78}, "agreement": "The slab's 4 methods with dispersion agree on the sign, and span 0.15 eV, or 17% of r²SCAN+rVV10's value. RPBE, without dispersion, has the same sign as r²SCAN+rVV10.", "zero_point_term_to_add_eV": {"r²SCAN+rVV10": 0.15}}, {"quantity": "reaction energy", "definition": "The energy of the products apart less that of the reactants apart. It's negative where the step releases energy. The surface after was relaxed from this path's end, and may not be in its lowest form.", "eV": {"r²SCAN+rVV10": 0.57, "HSE06-D3(BJ)": 0.37, "rev-vdW-DF2": 0.48, "RPBE": -0.13, "ωB97M-V": 0.49}, "agreement": "The slab's 4 methods with dispersion agree on the sign, and span 0.20 eV, or 35% of r²SCAN+rVV10's value. RPBE, without dispersion, has the opposite sign to r²SCAN+rVV10.", "zero_point_term_to_add_eV": {"r²SCAN+rVV10": 0.01}}, {"quantity": "reaction energy to the lowest product found", "definition": "The same equation's energy, to the lowest product of a separate search over sites and conformers, which a learned potential proposed and DFT relaxed. No path to that product was calculated. This case's series take this value. Its route or site, before it relaxed: through a ring of four atoms. In it Ta112 is bonded to H118, O98, Cl113, Cl116, Cl115 and O104; H118 is bonded to Ta112. It's the lower of the two in r²SCAN+rVV10, but in RPBE the product of the plain reaction energy lies lower.", "eV": {"r²SCAN+rVV10": 0.35, "HSE06-D3(BJ)": 0.24, "rev-vdW-DF2": 0.29, "RPBE": -0.04, "ωB97M-V": 0.3}, "agreement": "The slab's 4 methods with dispersion agree on the sign, and span 0.11 eV, or 31% of r²SCAN+rVV10's value. RPBE, without dispersion, has the opposite sign to r²SCAN+rVV10."}, {"quantity": "reaction energy before anything leaves", "definition": "The energy of the path's end less that of the reactants apart.", "eV": {"r²SCAN+rVV10": -0.13, "HSE06-D3(BJ)": -0.34, "rev-vdW-DF2": -0.12, "RPBE": -0.02, "ωB97M-V": -0.2}, "agreement": "The slab's 4 methods with dispersion agree on the sign, and span 0.22 eV, or 169% of r²SCAN+rVV10's value.", "zero_point_term_to_add_eV": {"r²SCAN+rVV10": 0.1}}, {"quantity": "desorption energy of what leaves", "definition": "The energy of the products apart less that of the path's end. It includes the surface's relaxation afterwards, and no barrier to it was searched for.", "eV": {"r²SCAN+rVV10": 0.7, "HSE06-D3(BJ)": 0.71, "rev-vdW-DF2": 0.6, "RPBE": -0.11, "ωB97M-V": 0.69}, "agreement": "The slab's 4 methods with dispersion agree on the sign, and span 0.11 eV, or 16% of r²SCAN+rVV10's value. RPBE, without dispersion, has the opposite sign to r²SCAN+rVV10.", "zero_point_term_to_add_eV": {"r²SCAN+rVV10": -0.1}}], "notes": ["The first search's path had its top at +0.28 eV from the reactants apart in r²SCAN+rVV10, and a saddle at which none of the step's bonds was clearly changing. So the search was repeated from another seed. That gave a path whose saddles and end reach +0.39 eV, and whose last energy, with any further reactions, is +0.44 eV. It was less sound or not clearly better, so this record gives the first. The first's last energy is +0.57 eV."], "states": {"about": "All of these are r²SCAN+rVV10's, unless a key names another method. An atom's number is its place in the cell, and a bonded neighbour is any atom within about 1.3 times the sum of the covalent radii, which at a saddle can be a mere contact. Energies count from the surface before the step, with any arriving gas far away. An imaginary wavenumber is from DFT's curvature along a direction that the optimiser's model gave, so its size is a lower limit. Stiff vibrations are the harmonic ones above 1300 cm⁻¹, of the atoms around the reacting bonds alone. A slab's gap and edges are those of the whole thin slab at its k-points, surface states and underside included, so they aren't the material's own. Where a molecule has no bound empty level, its LUMO is a state of its box. The dipole is the whole cell's, and is positive where its positive end is on top.", "in_order": [{"state": "the surface before the step", "is": "a minimum", "lengths_Å": {"Ta112–Cl114": 2.37}, "stiff_vibrations_per_cm": [3539], "bonded_neighbours_Å": {"Ta112": "O98 1.90, O104 2.34, Cl113 2.26, Cl116 2.33, Cl115 2.36, Cl114 2.37", "Cl114": "Ta112 2.37"}, "bader_charges_e": {"Ta112": 2.75, "Cl114": -0.59}, "gap_eV": {"r²SCAN+rVV10": 3.36, "HSE06-D3(BJ)": 4.29}, "band_edges_from_the_vacuum_eV": {"r²SCAN+rVV10": {"highest_filled": -7.96, "lowest_empty": -4.6}, "HSE06-D3(BJ)": {"highest_filled": -8.59, "lowest_empty": -4.3}}, "dipole_e_Å": -0.39}, {"state": "the arriving gas", "is": "a molecule of BH₃", "lengths_Å": {"H118–B117": 1.19}, "stiff_vibrations_per_cm": [2565, 2691, 2692], "bonded_neighbours_Å": {"B117": "H119 1.19, H120 1.19, H118 1.19", "H118": "B117 1.19"}, "bader_charges_e": {"B117": 1.93, "H118": -0.65}, "homo_lumo_gap_eV": {"r²SCAN+rVV10": 6.27, "HSE06-D3(BJ)": 7.17}}, {"state": "the adsorbed complex", "is": "a minimum off the path, the lowest that was found with the gas whole, which may lie at another site", "energy_eV": -0.87, "lengths_Å": {"H118–B117": 1.2, "B117–O106": 1.64, "B117–Si83": 2.98}, "stiff_vibrations_per_cm": [2406, 2531, 2580, 3707], "bonded_neighbours_Å": {"Si83": "O87 1.60, O59 1.61, O77 1.61, O106 1.67", "O106": "H110 0.98, B117 1.64, Si83 1.67", "B117": "H118 1.20, H120 1.20, H119 1.22, O106 1.64", "H118": "B117 1.20"}, "bader_charges_e": {"Si83": 3.35, "O106": -1.49, "B117": 1.95, "H118": -0.64, "sum over the atoms from the gas": -0.01}, "gap_eV": {"r²SCAN+rVV10": 2.7, "HSE06-D3(BJ)": 3.69}, "dipole_e_Å": -0.55, "other_bonds_since_the_reactants": "O106–B117 formed"}, {"state": "the path's start", "is": "a minimum", "energy_eV": -0.81, "lengths_Å": {"Ta112–H118": 1.98, "B117–Cl114": 1.95, "H118–B117": 1.28, "Ta112–Cl114": 2.48}, "other_bonds_since_the_reactants": "O104–Ta112 parted"}, {"state": "the saddle", "is": "a saddle", "energy_eV": 0.28, "lengths_Å": {"Ta112–H118": 1.75, "B117–Cl114": 1.75, "H118–B117": 2.41, "Ta112–Cl114": 3.5}, "angles_deg": {"B117–H118–Ta112": 126, "Cl114–Ta112–H118": 55, "H118–B117–Cl114": 86, "Ta112–Cl114–B117": 83}, "imaginary_wavenumber_per_cm": 116, "stiff_vibrations_per_cm": [1873, 2626, 2747, 3801], "bonded_neighbours_Å": {"Ta112": "H118 1.75, O98 1.85, Cl115 2.27, Cl116 2.31, Cl113 2.32", "Cl114": "B117 1.75", "B117": "H119 1.18, H120 1.19, Cl114 1.75", "H118": "Ta112 1.75"}, "bader_charges_e": {"Ta112": 2.58, "Cl114": -0.72, "B117": 1.99, "H118": -0.38}, "gap_eV": {"r²SCAN+rVV10": 3.48, "HSE06-D3(BJ)": 4.43}, "dipole_e_Å": -0.03, "other_bonds_since_the_reactants": "O104–Ta112 parted"}, {"state": "the path's end", "is": "a minimum", "energy_eV": -0.13, "lengths_Å": {"Ta112–H118": 1.72, "B117–Cl114": 1.87, "H118–B117": 4.01, "Ta112–Cl114": 3.81}, "stiff_vibrations_per_cm": [1993, 2549, 2631, 3813], "bonded_neighbours_Å": {"Ta112": "H118 1.72, O98 1.86, Cl115 2.28, Cl113 2.31, Cl116 2.32", "Cl114": "B117 1.87", "B117": "H120 1.19, H119 1.19, O106 1.65, Cl114 1.87", "H118": "Ta112 1.72"}, "bader_charges_e": {"Ta112": 2.56, "Cl114": -0.74, "B117": 2.01, "H118": -0.33}, "gap_eV": {"r²SCAN+rVV10": 2.77, "HSE06-D3(BJ)": 3.72}, "dipole_e_Å": -0.46, "other_bonds_since_the_reactants": "O106–B117 formed, and O104–Ta112 parted"}, {"state": "the surface after the step", "is": "a minimum", "lengths_Å": {"Ta112–H118": 1.73}, "stiff_vibrations_per_cm": [1965, 3812], "bonded_neighbours_Å": {"Ta112": "H118 1.73, O98 1.84, Cl115 2.29, Cl116 2.31, Cl113 2.32", "H118": "Ta112 1.73"}, "bader_charges_e": {"Ta112": 2.56, "H118": -0.35}, "gap_eV": {"r²SCAN+rVV10": 3.72, "HSE06-D3(BJ)": 4.63}, "band_edges_from_the_vacuum_eV": {"r²SCAN+rVV10": {"highest_filled": -7.64, "lowest_empty": -3.92}, "HSE06-D3(BJ)": {"highest_filled": -8.22, "lowest_empty": -3.59}}, "dipole_e_Å": -0.12, "other_bonds_since_the_reactants": "O104–Ta112 parted"}, {"state": "the leaving gas", "is": "a molecule of BH₂Cl", "lengths_Å": {"B117–Cl114": 1.74}, "stiff_vibrations_per_cm": [2606, 2717], "bonded_neighbours_Å": {"Cl114": "B117 1.74", "B117": "H119 1.19, H120 1.19, Cl114 1.74"}, "bader_charges_e": {"Cl114": -0.72, "B117": 1.99}, "homo_lumo_gap_eV": {"r²SCAN+rVV10": 5.09, "HSE06-D3(BJ)": 6.01}}]}, "structures": {"about": "Positions in Å of the reacting groups and the atoms that hold them, with the vacuum along +z. The slab is periodic in its plane, so two bonded atoms may be printed a cell apart. The minima and saddles are r²SCAN+rVV10's.", "the path's start": "O98 1.29 11.11 13.84; O106 -4.15 8.35 14.26; Ta112 1.06 10.92 15.66; Cl113 -0.87 12.20 15.90; Cl114 -0.45 8.99 15.28; Cl115 2.32 12.59 16.59; Cl116 2.74 9.37 16.05; B117 -0.37 9.19 17.22; H118 0.42 10.18 17.38; H119 -1.44 9.54 17.59; H120 0.19 8.24 17.66", "the path's end": "O98 1.18 11.05 13.90; O106 -3.99 8.26 14.21; Ta112 1.24 11.23 15.75; Cl113 -0.79 12.33 15.96; Cl114 -1.34 8.49 15.16; Cl115 2.53 12.88 16.66; Cl116 2.75 9.51 16.07; B117 -3.15 8.79 15.52; H118 0.38 10.19 16.82; H119 -3.40 9.96 15.56; H120 -3.53 8.08 16.40"}, "notes_on_the_results": {"doubts": ["At the saddle none of the step's own bonds is clearly forming or breaking: each is either well beyond a bond's length or little changed by the unstable mode, in which H120 moves most. So it's either a very loose saddle or that of another motion on the way, such as a group's turning. Values that rest on it are this path's, and a better path may lie lower."]}, "run_times": ["search for the lowest product with the learned potential PET-MAD and D3(BJ), 2 runs (118 to 120 atoms): 297 to 369 s each on 16 vCPUs (AMD EPYC, Intel Xeon).", "first guesses at the step's saddles with the learned potential PET-MAD and D3(BJ), 3 runs (118 to 120 atoms): 343 to 546 s each on 16 vCPUs (AMD EPYC).", "relaxations with a learned potential, and not DFT, 4 runs (116 to 120 atoms): 29 to 38 s each on one shared H100.", "checks of the proposed structures with the learned potential PET-MAD and D3(BJ), 4 runs (118 to 120 atoms): 45 to 780 s each on 8 vCPUs (AMD EPYC, Intel Xeon).", "r²SCAN+rVV10 relaxation in our DFT code, with the learned potential PET-MAD choosing the steps, 21 runs (112 to 120 atoms): 32 to 254 s each on 16 vCPUs (AMD EPYC, Intel Xeon).", "r²SCAN+rVV10 single point in our DFT code, with a search for lower electronic states, 30 runs (112 to 120 atoms): 43 to 315 s each on 16 vCPUs (AMD EPYC, AMD EPYC 9755, AMD EPYC 9R45, Intel Xeon, Intel Xeon 6975P-C).", "r²SCAN+rVV10 relaxation of a molecule in our DFT code, with the learned potential PET-MAD choosing the steps, 4 runs (4 to 6 atoms): 15 to 64 s each on 8 vCPUs (AMD EPYC, Intel Xeon).", "r²SCAN+rVV10 single point of a molecule in our DFT code, with a search for lower electronic states, 4 runs (4 to 6 atoms): 20 to 47 s each on 8 vCPUs (AMD EPYC, Intel Xeon).", "search for the step's paths with the learned potential PET-MAD and D3(BJ), 2 runs (120 atoms): 5,814 to 7,041 s each on 16 vCPUs (AMD EPYC, Intel Xeon).", "searches for saddles and their ends with a learned potential, and not DFT, 6 runs (120 atoms): 51 to 426 s each on one shared H100.", "turning groups about their bonds, with no energies, 2 runs: 3 to 4 s each on 4 vCPUs (AMD EPYC).", "r²SCAN+rVV10 search for saddles and their ends in our DFT code, with the learned potential PET-MAD choosing the steps, 2 runs (120 atoms): 3,307 to 3,347 s each on 16 vCPUs (AMD EPYC).", "rev-vdW-DF2 single point in our DFT code, with a search for lower electronic states, 2 runs (116 atoms): 69 to 97 s each on 16 vCPUs (Intel Xeon).", "RPBE single point in our DFT code, with a search for lower electronic states, 2 runs (116 atoms): 42 to 71 s each on 16 vCPUs (Intel Xeon).", "HSE06-D3(BJ) single point in our DFT code, with a search for lower electronic states, 2 runs (116 atoms): 14 to 18 s each on one H100.", "ωB97M-V single point in our DFT code, with a search for lower electronic states, 2 runs (116 atoms): 34 to 36 s each on one H100.", "rev-vdW-DF2 single point of a molecule in our DFT code, with a search for lower electronic states, 3 runs (4 atoms): 14 to 31 s each on 8 vCPUs (AMD EPYC, AMD EPYC 9755).", "RPBE single point of a molecule in our DFT code, with a search for lower electronic states, 3 runs (4 atoms): 6 to 20 s each on 8 vCPUs (AMD EPYC, AMD EPYC 9755).", "HSE06-D3(BJ) single point of a molecule in our DFT code, with a search for lower electronic states, 3 runs (4 atoms): 13 to 58 s each on 8 vCPUs (AMD EPYC 9755, Intel Xeon).", "ωB97M-V single point of a molecule in our DFT code, with a search for lower electronic states, 3 runs (4 atoms): 50 to 146 s each on 8 vCPUs (AMD EPYC, AMD EPYC 9755, Intel Xeon).", "rev-vdW-DF2 single points on 4 structures in our DFT code, with a search for lower electronic states, 2 runs (120 atoms): 334 to 377 s each on 16 vCPUs (AMD EPYC, AMD EPYC 9755).", "RPBE single points on 4 structures in our DFT code, with a search for lower electronic states, 2 runs (120 atoms): 126 to 202 s each on 16 vCPUs (AMD EPYC).", "HSE06-D3(BJ) single points on 4 structures in our DFT code, with a search for lower electronic states, 2 runs (120 atoms): 70 to 74 s each on one H100.", "ωB97M-V single points on 4 structures in our DFT code, with a search for lower electronic states, 2 runs (120 atoms): 126 to 132 s each on one H100.", "r²SCAN+rVV10 force constants by finite differences in our DFT code, 8 runs (116 to 120 atoms): 439 to 1,375 s each on 16 vCPUs (AMD EPYC, Intel Xeon).", "r²SCAN+rVV10 force constants by finite differences in our DFT code, 3 runs (4 atoms): 67 to 202 s each on 8 vCPUs (AMD EPYC 9755, Intel Xeon)."]}